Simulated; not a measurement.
{"material": "amorphous SiO₂/largely crystalline HfO₂ with an oxide layer of 75% Sr and 25% B", "family": "dipole layers between amorphous silica and largely crystalline hafnia", "design": {"dopant": "B", "codopant": "Sr", "share": 75}, "added_cations_1e14_per_cm2": {"B": 1.81, "Sr": 5.44}, "method": "Learned potentials made this structure. NEP89 quenched the two films, and PET-MAD relaxed them, and then, with every mass set to 25 u, melted the middle of the stack at 5000 K, held it at 3200 K for 4.5 ps, cooled it to 1400 K in 9 ps and then to 100 K, and relaxed it. r²SCAN at 500 eV (PAW, Γ point, dipole correction) then relaxed it for up to 12 steps, towards 0.12 eV/Å. Atoms tagged 0 stayed where the potentials put them, and those tagged 2 moved as one body. The undoped stacks' and crystalline oxides' values were calculated beforehand in the DFT code, with the same PAW files. A threshold shift is the vacuum step of a blank, which is the same stack with a layer of HfO₂, less this stack's.", "check_against_measurements": "This method missed its check: for six elements, differences between mean shifts were 0.32 V off, where 0.25 was allowed and predicting no change gives 0.44. That supports a large change's direction, and not its size. The other quantities are unchecked. No measured shift was compared for B. Measured with Sr alone, in other stacks: the most negative of five caps of unknown dose (Kirsch et al., Applied Physics Letters, 2008), whose shifts were 0.25 to 0.6 V in size (Sivasubramani et al., VLSI Symposium 2007).", "limits": "There is no silicon channel, gate metal or fixed charge, and the layer was put at the interface by hand. The potentials have no explicit long-range electrostatics. PET-MAD's energies favour large dipoles more than r²SCAN's do, so it probably exaggerates differences between layers. The slab's free faces can set its gap. The melt's height is fixed by an assumed volume for each oxide, which the added thickness mostly repeats.", "note": "This is one small glass. Its step scatters from glass to glass by 0.6 to 1.2 V, depending on the layer, so only the mean of many is a prediction. A state's shares are as the DFT code divides it among the atoms, and another division would give other shares.", "zero_of_the_shifts": "The blank only adds HfO₂ to HfO₂, which should shift nothing, yet its vacuum step lies 0.26 ± 0.05 V from that of the stack with no layer, for an unknown cause. So the zero of these shifts is unsure by about that much, and those from the blank were mostly more negative than the measured ones.", "threshold_shift_of_all_cells_V": {"mean": -0.932, "standard_error": 0.089, "cells": 127, "mean_from_the_stack_with_no_layer": -0.661}, "r2SCAN": {"vacuum_step_hafnia_less_silica_eV": 0.534, "slab_gap_eV": 3.556, "highest_filled_state_shares": {"O": 0.95, "Si": 0.0, "Hf": 0.05, "Sr": 0.0, "B": 0.0}, "lowest_empty_state_shares": {"O": 0.71, "Si": 0.21, "Hf": 0.01, "Sr": 0.07, "B": 0.0}, "threshold_shift_V": -1.996, "largest_force_left_eV_per_angstrom": 0.096, "dopants": {"B": {"effective_coordination_number": 2.87, "oxygen_bond_angstrom": 1.364, "share_of_its_oxygens_on_Si": 0.33, "share_of_its_oxygens_on_Hf": 0.33}, "Sr": {"effective_coordination_number": 5.03, "oxygen_bond_angstrom": 2.517, "share_of_its_oxygens_on_Si": 0.48, "share_of_its_oxygens_on_Hf": 0.48}}, "Si_O_Si_bridges": 42, "oxygens_on_one_Si": 13, "O_O_bonds": 0}, "structure_from_the_learned_potentials": {"cell_angstrom": [10.5, 10.5, 29.0], "elements": "O Si O O O O O O O O O O O Si Si Si O O Si Si O O O O Si Si O Si Si O Si O Si O O O O Si O Si Si O O O Si O O O O O Si O O O O O O O Si O Si O Si O O Si Si Si Si O O O Hf O O Hf Hf O O O O O O O O O O O O Hf O O O Hf O Hf O O O O O O Hf O Hf O O Hf Hf Hf O O Hf O O O Hf Hf O O O O Hf O Hf Hf O Hf O Hf O Hf O O Hf Hf O O O Hf O O O Hf O Sr O O O O O Sr O Sr Sr Sr O O B B Sr", "tags": "01100111000100001100110111110001100100111000001010010110000111100011001111121122222111212221111211212221112211212222112211212122112221122211121211111111111111111", "positions_angstrom": [[9.02, 7.674, 6.128], [8.873, 8.322, 11.981], [3.456, 7.02, 10.786], [6.569, 7.898, 8.738], [5.704, 0.952, 7.779], [0.908, 7.468, 10.56], [10.152, 9.388, 11.792], [2.966, 1.592, 9.725], [7.184, 9.766, 6.19], [5.627, 4.313, 5.562], [6.888, 3.154, 7.446], [1.915, 0.836, 13.206], [9.786, 10.264, 6.087], [10.114, 6.482, 6.466], [3.222, 9.884, 6.408], [6.782, 3.162, 5.818], [8.066, 5.844, 17.624], [0.948, 2.827, 11.551], [4.653, 4.762, 6.827], [9.652, 3.538, 6.102], [5.8, 6.145, 10.496], [1.664, 9.965, 10.244], [3.261, 10.345, 7.96], [5.448, 2.543, 9.868], [7.171, 7.221, 17.712], [2.148, 6.608, 9.967], [2.072, 8.616, 12.595], [2.09, 2.366, 12.703], [9.175, 4.836, 8.724], [6.327, 1.685, 5.327], [5.993, 0.391, 6.255], [7.247, 10.117, 10.317], [1.147, 8.871, 11.312], [0.166, 2.249, 5.961], [3.303, 5.57, 6.403], [5.14, 4.235, 17.85], [5.41, 5.811, 7.793], [2.508, 6.942, 6.82], [4.929, 0.346, 11.221], [7.708, 1.267, 14.138], [7.727, 8.808, 9.429], [2.224, 7.022, 8.412], [3.272, 8.268, 6.327], [9.987, 6.098, 8.058], [8.67, 9.215, 6.618], [1.891, 0.118, 5.786], [8.518, 7.835, 10.467], [4.352, 3.371, 7.664], [6.564, 0.722, 12.975], [10.084, 5.055, 5.655], [0.534, 0.724, 6.49], [9.756, 4.245, 10.145], [1.067, 7.062, 6.108], [3.62, 2.499, 12.001], [2.746, 7.803, 15.301], [8.748, 9.251, 8.24], [8.274, 3.358, 5.246], [9.363, 3.619, 7.685], [5.638, 2.512, 8.252], [6.893, 2.36, 15.031], [6.311, 9.962, 11.802], [4.286, 2.518, 16.626], [0.563, 4.378, 11.114], [4.597, 10.316, 5.687], [0.81, 0.624, 8.119], [6.348, 6.304, 8.993], [4.28, 1.704, 10.703], [4.91, 7.019, 11.566], [2.168, 0.381, 9.009], [7.698, 5.417, 8.988], [5.454, 8.538, 11.709], [1.781, 5.04, 10.271], [9.602, 10.267, 16.474], [8.731, 0.611, 18.144], [7.223, 9.208, 20.133], [1.944, 0.859, 23.321], [1.785, 9.602, 19.424], [0.212, 8.533, 20.203], [3.693, 7.258, 23.753], [3.693, 10.065, 23.694], [7.192, 10.067, 23.701], [7.194, 2.008, 23.752], [3.693, 4.815, 23.699], [5.35, 1.398, 19.26], [7.194, 4.132, 19.861], [0.32, 5.973, 18.846], [8.933, 4.862, 21.745], [0.484, 9.09, 15.328], [8.942, 7.583, 21.937], [8.942, 0.861, 23.324], [5.442, 10.11, 21.74], [2.374, 0.877, 18.603], [3.686, 9.109, 20.113], [5.44, 9.954, 19.609], [2.717, 8.4, 17.769], [1.943, 6.11, 23.326], [9.333, 3.379, 17.858], [0.929, 5.864, 15.864], [8.932, 10.11, 21.739], [8.216, 8.475, 17.784], [7.191, 4.818, 23.707], [5.442, 4.862, 21.744], [5.444, 0.86, 23.325], [4.629, 4.591, 15.468], [3.703, 2.328, 18.571], [6.2, 6.952, 19.017], [3.693, 2.006, 23.751], [0.194, 3.446, 22.225], [0.339, 2.066, 18.504], [1.858, 4.958, 19.592], [1.941, 4.857, 21.743], [4.873, 6.282, 12.978], [3.695, 8.695, 22.222], [1.944, 2.331, 21.934], [5.443, 7.583, 21.94], [1.94, 10.106, 21.738], [4.348, 8.602, 16.513], [1.151, 7.584, 16.692], [0.191, 10.065, 23.691], [0.194, 7.258, 23.751], [5.316, 9.797, 17.649], [0.181, 0.535, 19.762], [0.194, 8.695, 22.221], [0.23, 1.382, 16.536], [7.193, 3.451, 22.228], [9.121, 9.595, 19.464], [7.195, 7.259, 23.754], [3.694, 3.446, 22.225], [0.143, 3.576, 20.083], [9.05, 4.828, 19.176], [0.195, 2.006, 23.75], [8.942, 6.112, 23.329], [5.446, 2.333, 21.939], [3.479, 6.066, 19.418], [5.302, 5.271, 19.63], [5.444, 6.111, 23.329], [8.943, 2.334, 21.937], [0.192, 4.816, 23.696], [6.066, 7.385, 16.436], [2.146, 9.594, 14.294], [3.737, 3.603, 20.129], [1.943, 7.58, 21.936], [1.921, 3.452, 18.184], [7.193, 8.7, 22.225], [8.881, 5.032, 13.949], [10.38, 3.66, 15.361], [8.99, 1.858, 13.369], [3.905, 10.065, 15.139], [7.667, 9.148, 12.594], [0.21, 9.145, 17.872], [9.32, 7.092, 12.89], [4.63, 1.849, 14.35], [8.161, 0.079, 15.17], [9.347, 1.232, 11.235], [6.62, 5.711, 14.62], [2.751, 5.664, 14.115], [0.248, 5.239, 12.446], [2.067, 3.345, 13.945], [4.655, 3.874, 16.586], [9.595, 5.754, 13.118], [7.061, 2.3, 17.612]]}, "structure_after_r2SCAN": {"cell_angstrom": [10.5, 10.5, 29.0], "elements": "O Si O O O O O O O O O O O Si Si Si O O Si Si O O O O Si Si O Si Si O Si O Si O O O O Si O Si Si O O O Si O O O O O Si O O O O O O O Si O Si O Si O O Si Si Si Si O O O Hf O O Hf Hf O O O O O O O O O O O O Hf O O O Hf O Hf O O O O O O Hf O Hf O O Hf Hf Hf O O Hf O O O Hf Hf O O O O Hf O Hf Hf O Hf O Hf O Hf O O Hf Hf O O O Hf O O O Hf O Sr O O O O O Sr O Sr Sr Sr O O B B Sr", "tags": "01100111000100001100110111110001100100111000001010010110000111100011001111121122222111212221111211212221112211212222112211212122112221122211121211111111111111111", "positions_angstrom": [[9.02, 7.674, 6.128], [8.854, 8.435, 11.975], [3.434, 7.091, 10.765], [6.569, 7.898, 8.738], [5.704, 0.952, 7.779], [0.863, 7.51, 10.504], [10.116, 9.501, 11.692], [2.949, 1.632, 9.669], [7.184, 9.766, 6.19], [5.627, 4.313, 5.562], [6.888, 3.154, 7.446], [1.856, 0.891, 13.097], [9.786, 10.264, 6.087], [10.114, 6.482, 6.466], [3.222, 9.884, 6.408], [6.782, 3.162, 5.818], [7.98, 6.072, 17.336], [0.913, 2.872, 11.478], [4.653, 4.762, 6.827], [9.652, 3.538, 6.102], [5.762, 6.154, 10.476], [1.711, 9.964, 10.231], [3.261, 10.345, 7.96], [5.451, 2.564, 9.86], [7.071, 7.438, 17.483], [2.129, 6.652, 9.97], [1.994, 8.621, 12.559], [2.041, 2.422, 12.637], [9.175, 4.836, 8.724], [6.327, 1.685, 5.327], [5.993, 0.391, 6.255], [7.228, 10.18, 10.235], [1.097, 8.906, 11.276], [0.166, 2.249, 5.961], [3.303, 5.57, 6.403], [5.028, 4.4, 17.624], [5.41, 5.811, 7.793], [2.508, 6.942, 6.82], [4.871, 0.38, 11.179], [7.648, 1.523, 13.988], [7.708, 8.83, 9.422], [2.224, 7.022, 8.412], [3.272, 8.268, 6.327], [9.987, 6.098, 8.058], [8.67, 9.215, 6.618], [1.891, 0.118, 5.786], [8.471, 7.878, 10.491], [4.352, 3.371, 7.664], [6.608, 0.917, 12.761], [10.084, 5.055, 5.655], [0.534, 0.724, 6.49], [9.735, 4.263, 10.137], [1.067, 7.062, 6.108], [3.577, 2.564, 11.937], [2.594, 7.897, 15.224], [8.748, 9.251, 8.24], [8.274, 3.358, 5.246], [9.363, 3.619, 7.685], [5.638, 2.512, 8.252], [6.794, 2.65, 14.795], [6.306, 10.056, 11.719], [4.179, 2.658, 16.427], [0.541, 4.427, 11.1], [4.597, 10.316, 5.687], [0.81, 0.624, 8.119], [6.348, 6.304, 8.993], [4.244, 1.749, 10.672], [4.904, 7.098, 11.523], [2.168, 0.381, 9.009], [7.698, 5.417, 8.988], [5.492, 8.602, 11.579], [1.763, 5.085, 10.263], [9.5, 10.465, 16.272], [8.626, 0.854, 17.925], [7.09, 9.446, 19.89], [1.816, 1.133, 23.081], [1.656, 9.837, 19.206], [0.078, 8.774, 19.975], [3.564, 7.532, 23.512], [3.564, 10.339, 23.453], [7.063, 10.34, 23.461], [7.066, 2.282, 23.511], [3.565, 5.089, 23.458], [5.216, 1.626, 19.032], [7.112, 4.354, 19.57], [0.315, 6.265, 18.436], [8.805, 5.136, 21.505], [0.298, 9.194, 15.17], [8.814, 7.857, 21.697], [8.814, 1.135, 23.083], [5.313, 10.384, 21.5], [2.234, 1.111, 18.376], [3.559, 9.363, 19.882], [5.309, 10.19, 19.39], [2.523, 8.592, 17.62], [1.815, 6.384, 23.085], [9.216, 3.607, 17.601], [0.712, 6.048, 15.574], [8.804, 10.384, 21.499], [8.098, 8.698, 17.555], [7.063, 5.091, 23.466], [5.314, 5.135, 21.504], [5.316, 1.134, 23.085], [4.432, 4.744, 15.28], [3.568, 2.542, 18.358], [6.142, 7.126, 18.807], [3.565, 2.28, 23.511], [0.066, 3.72, 21.985], [0.228, 2.29, 18.28], [1.78, 5.201, 19.334], [1.812, 5.131, 21.503], [4.843, 6.424, 12.951], [3.567, 8.969, 21.982], [1.816, 2.605, 21.694], [5.315, 7.856, 21.7], [1.812, 10.38, 21.498], [4.192, 8.701, 16.395], [0.927, 7.652, 16.628], [0.063, 10.339, 23.451], [0.066, 7.532, 23.511], [5.182, 9.952, 17.447], [0.056, 0.798, 19.559], [0.066, 8.968, 21.981], [0.144, 1.563, 16.326], [7.065, 3.725, 21.988], [8.994, 9.85, 19.254], [7.066, 7.533, 23.514], [3.566, 3.72, 21.985], [0.018, 3.883, 19.812], [8.934, 5.057, 18.894], [0.067, 2.28, 23.51], [8.814, 6.386, 23.088], [5.317, 2.607, 21.699], [3.397, 6.283, 19.088], [5.2, 5.471, 19.389], [5.316, 6.385, 23.089], [8.815, 2.608, 21.697], [0.064, 5.09, 23.456], [5.942, 7.545, 16.243], [2.007, 9.645, 14.234], [3.599, 3.857, 19.889], [1.815, 7.854, 21.696], [1.814, 3.687, 17.938], [7.064, 8.974, 21.985], [8.741, 5.165, 13.751], [10.283, 3.795, 15.144], [8.987, 2.075, 13.288], [3.78, 10.15, 15.01], [7.642, 9.268, 12.561], [0.061, 9.389, 17.68], [9.43, 7.261, 12.878], [4.557, 1.858, 14.241], [7.986, 0.338, 15.043], [9.269, 1.352, 11.185], [6.527, 5.719, 14.59], [2.64, 5.826, 13.969], [0.214, 5.319, 12.4], [2.003, 3.44, 13.838], [4.512, 4.021, 16.381], [9.557, 5.892, 13.041], [6.948, 2.5, 17.429]]}, "run_times": ["melt and quench of 2 cells with the learned potential PET-MAD, 64 runs (161 atoms): 2,542 to 6,473 s each on 4 vCPUs (AMD EPYC, Intel Xeon).", "r²SCAN relaxation, 127 runs (161 atoms): 115 to 875 s each on 16 vCPUs (AMD EPYC, Intel Xeon).", "HSE06 single point, 4 runs (161 atoms): 391 to 465 s each on 16 vCPUs (AMD EPYC)."]}